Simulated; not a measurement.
{"formula": "Cs3KCd2Pb2", "space_group": "Pm", "property": "band gap", "method": {"name": "HSE06, without phonons or spin–orbit coupling, but for the values that name the coupling", "program": "dft", "known_error": "In our tests on 27 semiconductors to which it gave under 1 eV, HSE06 missed the measured gap by 0.2 eV on average."}, "notes": ["HSE06's band edges were sought on its k-mesh, at points where the ground state's bands lie at or near their edges, and where its own levels pointed to a narrower gap. So a place that symmetry doesn't fix is usually taken from those bands, and is only rough.", "The change that spin–orbit coupling makes to the gap is from HSE06 made self-consistent with it.", "In our tests on 16 gaps under 4 eV, HSE06 with the coupling was 0.2 eV narrower than measured on average, and it can be 1 eV narrower in an ionic crystal.", "Coordinates of k are in the reciprocal axes of the conventional cell."], "values": {"band_gap_eV": 0.58, "gap_type": "indirect", "valence_top_at": "near k = (0.32, 0, −0.55)", "conduction_bottom_at": "Γ", "least_direct_gap_eV": 0.63, "least_direct_gap_at": "Γ", "band_gap_with_spin_orbit_eV": 0.43, "least_direct_gap_with_spin_orbit_eV": 0.66}, "structure": {"cell": {"a": 7.192, "b": 6.939, "c": 7.688, "beta": 107.03}, "sites": [["Cs", "1a", 0, 0, 0], ["Cs", "1a", 0.3559, 0, 0.6771], ["Cs", "1b", 0.0775, 0.5, 0.3552], ["K", "1b", 0.7339, 0.5, 0.6837], ["Cd", "2c", 0.5377, 0.2475, 0.1883], ["Pb", "1a", 0.7907, 0, 0.4464], ["Pb", "1b", 0.3148, 0.5, 0.9137]], "relaxed_in": "r²SCAN", "starting_structure": "a calculated one from the Open Quantum Materials Database"}, "ground_state": {"method": "r²SCAN", "program": "dft", "energy_above_hull_meV_per_atom": 8, "band_gap_eV": 0.49, "band_gap_with_spin_orbit_eV": 0.36, "magnetic_order": "none"}, "notes_on_the_results": {"notes": ["The coupling changes the ground state's gap by at most a third, and on average narrows its direct gaps by under a third of the least one, so the bands are taken not to be inverted by it."]}, "run_times": {"this_property": ["HSE06 single point with band energies, 3 runs (8 atoms): from 13 s (12 k-points, bands at 7 k-points) to 20 s (40 k-points, bands at 5 k-points) on 16 vCPUs (AMD EPYC), summing to 50 s.", "HSE06+SOC single point with band energies (8 atoms, 3×3×3 k-mesh, bands at 3 k-points): 2.9 min on 32 vCPUs (Intel Xeon).", "Together these used 1.8 vCPU-hours."]}}